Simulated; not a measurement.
{"defect": "a dangling bond on Si, backed by three C", "passivant": "Cl", "place": "0.7 Å into the 4H-SiC from interface 1, the Si face, (0001), of 4H-SiC under nitrided SiO₂", "stack": "nitrided SiO₂ on the polar faces of 4H-SiC", "series": ["one dangling bond's passivants (at H183, a dangling bond on Si, backed by three C) in a stack of nitrided SiO₂ on the polar faces of 4H-SiC, by the passivant"], "model": "The clean cell has 283 atoms and is 11.1 × 11.1 Å in the plane. It repeats 15 Å of 4H-SiC and 12 Å of amorphous SiO₂, with no vacuum. In the plane the 4H-SiC has r²SCAN's lattice constant (a = 3.078 Å). The film is one small, fully bonded network of about 2.3 g/cm³, which stands in for the glass. It has five N atoms near interface 1, but its band edges and permittivity are taken as the pure oxide's. Interface 1 has six Si–O and five Si–N bonds to the film, with one C adatom on three Si. Interface 2 has three C–Si and three C–O bonds to the film, with eight threefold N atoms in place of C. The cell is one of 48 networks that were annealed by switching bonds under a model of springs, with three H atoms on chosen sorts of site. The learned potential PET-MAD relaxed the lowest, and r²SCAN chose among eight for a low energy, a clean gap, a small field in the channel and a usual density. The cell was aged until 47 anneals and pushes with PET-MAD proposed nothing that r²SCAN put 0.01 eV lower. r²SCAN then relaxed its atoms and its period. A real interface has many local structures, and this is only one.", "method": "Plane-wave PAW DFT in our DFT code, with waves that fade out about a cutoff of 510 eV and end at 561, the one k-point (¼, ¼, ¼) and 0.01 eV of Gaussian smearing. The meta-GGA r²SCAN and the screened hybrid HSE06 each relaxed all the atoms, at a fixed lattice. The learned potential PET-MAD, which knows no charge, relaxed 12 starts of the bare defect and 40 with the passivant, and proposed their forms. Rough neutral single points, and then the relaxed states' orbitals, suggested which charges could be stable with the Fermi level between about -1.6 and 4.7 eV on HSE06's scale below. No charge past ±4 was tried, nor past ±2 in a cell that differs from the clean one only by an O atom or an added H. r²SCAN relaxed the likeliest forms, and any that were built by rule, with the charge +1, 0 or −1 when bare and +2, +1 or 0 with the passivant. In each charge that the passivated one held, it also relaxed any new form among the lowest two that another learned potential found from those forms and 32 or more distortions. For the passivated defect that search had two rounds, whose starts and forms are counted together, repeats included. The second had more and other distortions, and handed up to twice as many forms to r²SCAN. HSE06 relaxed the lowest of them, and further starts. Each charge's lowest state was then solved again with a free spin and a search for lower electronic states. A charge counts only if it stays at the defect, and its periodic images are removed by this study's own solution of Komsa and Pasquarello's model for layered dielectrics. The single points are only of the charges that HSE06 holds. So small a cell can't show a shallow level. A layer's band edges are calculated apart, in the same functional on a k-mesh, and lined up by the potential at its inner atoms. They are the bulk material's, and lack a thin layer's confinement, though a monolayer's are those of the lone sheet. A crystal's have r²SCAN's shift from spin–orbit coupling, which nothing else has, and a glass's lie in the tails of its bands. No energy has vibrations or temperature.", "known_errors": "Against 10 measured activation energies of H₂'s reaction with dangling bonds and of the H's loss, with zero-point terms, HSE06 was 0.35 eV off on average (16% of their size). That missed our marks, but beat predicting no change between like cases. The others' mean misses were: HISS 0.36 eV (17%), r²SCAN 0.39 eV (18%). At the Si and Ge of a channel, its barriers counted from H₂ in the gas were on average 0.33 eV too low (21%), and its energies to free an H atom 0.48 eV too high (18%). Some of the measured barriers count from H₂ dissolved in the oxide, which could move that first error by 0.1 eV (6%) either way. Those are all in Si, SiGe, SiC or SiO₂, and no other material's, passivant's or step's energy was checked. r²SCAN's anharmonic X–H stretches were on average 2.6% from 12 measured ones, some of them on free surfaces. That failed our check, as it did no better between like cases than predicting no change. Against 10 measured levels of dangling bonds at Si and SiC under SiO₂, HSE06 was 0.58 eV off on average (28% of the gap). That failed our check, as it did no better between like cases than predicting no change. On Si its +1/0 levels were on average 0.31 eV too low (28%), and its 0/−1 levels 0.13 eV too high (12%). On SiC those of a C adatom over a second-layer C, which may not be the measured centre, were 2.01 eV too high (62%). On the hollow site, which was tried afterwards, its +1/0 level was 0.43 eV too low (13%), and its 0/−1 level 0.92 eV too high (28%). Against 46 measured levels of main-group defects in bulk crystals, placed in the middle of such stacks' channels, HSE06 gave a value for 43, and was 0.13 eV off on average (7% of the gap). That missed our marks, but beat predicting no change between like cases. Against 24 measured levels of transition metals placed likewise, HSE06 was 0.18 eV off on average (13% of the gap). That passed our check. Against 9 measured levels in insulators, which are less surely assigned, HSE06 gave a value for 7, and was 0.54 eV off on average (8% of the insulator's calculated gap), mostly too low. That missed our marks, but beat predicting no change between like cases. Against 36 measured valence offsets at insulators, HSE06 was 0.73 eV off on average (36% of their size), mostly too low. That missed our marks, but beat predicting no change between like cases. HSE06's isotropic hyperfine couplings were a median of 22% from 9 measured ones. That missed our marks, but beat predicting no change between like cases. A 4×4 k-mesh moved r²SCAN's formation energies of seven defects by up to 0.03 eV (about 1%) in a stack on Si that is 12 Å wide, and a Si vacancy's by 0.18 eV (about 5%) in one of 11 Å. The search for forms had one round unless the method says two, and it can miss a lower one, above all in a glass. After one round, a harder search put some charge over 0.1 eV lower in r²SCAN in 18 of 70 random defects, by 0.55 eV on average (19% of those formation energies) and up to 1.3. After two, a third round did so in 8 of 50 others, by 0.47 eV on average (23% of those formation energies) and up to 1.0. A state with fewer than two unpaired electrons had our DFT code's light search for lower electronic states, and its standard one lowered none of 180 such states. In 139 defects, VASP's r²SCAN levels on the same structures differed by 0.02 eV on average (0.8% of the first layer's HSE06 gap). In 73 cases drawn at random, a wider search from another seed found a passivated form over 0.1 eV lower in r²SCAN for 21, by up to 3.44 eV (74% of its binding energy). In 69 cases, VASP's r²SCAN binding energy on the same structures differed by 0.03 eV on average (0.5%).", "notes": ["The stack was built round an H atom at this site, so a larger passivant may have less room than one that was there as the insulator grew.", "In each charge the search preferred forms in which the passivant stays as a cap on that atom. One with other bonds can be lower.", "With the passivant: Other charges were tried only in r²SCAN, which gave none that HSE06 took up. This cell can't show a shallow level.", "With the passivant: The defect may have further levels in its own layer's wider gap, since a charge whose orbital lies in the bands of 4H-SiC can't be kept on it here."], "conventions": "Edges, levels and orbitals count from each functional's own valence edge of 4H-SiC, where that layer comes nearest to the bare defect. A built-in field makes that edge vary with depth, which moves any energy that changes the charge. A binding energy is what it takes to remove the passivant, and a reaction energy is negative where passivation gives energy off. An energy at an edge or at mid-gap has the Fermi level there in 4H-SiC, and each defect in its lowest held charge. Atoms keep their numbers in the clean stack, added ones follow those, and z runs across the layers. Each near atom is at its periodic image nearest the defect, so a bond may cross the cell's edge. An IAO charge is an atom's charge in our DFT code's intrinsic atomic orbitals.", "band_edges_eV": {"HSE06": {"4H-SiC": {"valence": 0.0, "conduction": 3.13}, "amorphous SiO₂": {"valence": -2.55, "conduction": 4.92}}, "HISS": {"4H-SiC": {"valence": 0.0, "conduction": 3.67}, "amorphous SiO₂": {"valence": -2.93, "conduction": 5.61}}, "TASK": {"4H-SiC": {"valence": 0.0, "conduction": 2.96}, "amorphous SiO₂": {"valence": -2.38, "conduction": 6.11}}, "r²SCAN": {"4H-SiC": {"valence": 0.0, "conduction": 2.6}, "amorphous SiO₂": {"valence": -2.12, "conduction": 4.25}}, "G₀W₀ from HSE06, in the bulk crystal, on HSE06's scale, with no like correction to the defect's levels": {"known_error": "G₀W₀'s edges aren't shown to be better than the hybrids'. It has no vertex terms or vibrations, its gap of Si is 1.41 eV, or 26% over the 1.12 measured at room temperature, and a start from r²SCAN made seven crystals' gaps 6 to 15% narrower.", "4H-SiC": {"valence": -0.68, "conduction": 3.01}}}, "binding_energy_eV": {"against a free Cl atom": {"with both in charge 0": {"HSE06": 4.14, "HISS": 4.23, "r²SCAN": 4.33}, "at the valence edge": {"HSE06": 2.61, "HISS": 2.41, "r²SCAN": 3.27}, "at mid-gap": {"HSE06": 4.14, "HISS": 4.23, "r²SCAN": 4.33}, "at the conduction edge": {"HSE06": 3.84, "HISS": 3.86, "r²SCAN": 4.17}}}, "reaction_energy_at_mid-gap_eV": {"exchanging atoms with Cl₂ molecules": {"HSE06": -2.84, "HISS": -3.02, "r²SCAN": -3.04}, "from HCl, giving off 1/2 H₂": {"HSE06": -1.86, "HISS": -2.0, "r²SCAN": -2.07}}, "effect on the gap of 4H-SiC": {"bare, it has a deep level in the gap; with the passivant, it is neutral across the gap": ["HSE06", "HISS", "r²SCAN"]}, "lowest_held_charges_as_the_Fermi_level_rises_through_that_gap": {"bare": {"HSE06": ["+1", "0", "−1"], "HISS": ["+1", "0", "−1"], "TASK": ["+1", "0", "−1"], "r²SCAN": ["+1", "0", "−1"]}, "passivated": {"HSE06": ["0"], "HISS": ["0"], "r²SCAN": ["0"]}}, "charge_transition_levels_eV": {"bare": {"+1/0": {"HSE06": 1.54, "HISS": 1.82, "TASK": 1.16, "r²SCAN": 1.07}, "0/−1": {"HSE06": 2.83, "HISS": 3.31, "TASK": 2.61, "r²SCAN": 2.44}}, "passivated": "No deep level was found."}, "agreement_of_the_functionals": {"spread_of_the_binding_energy_at_mid-gap": "0.19 eV, or 5% of HSE06's binding energy", "all_give_the_reaction_with_the_elements_one_sign": true, "all_give_one_effect_on_the_gap": true}, "bare_at_mid-gap_in_HSE06": [{"charge": "0", "net_spin_moment_mu_B": 1, "atoms": [{"atom": "Si177", "bonds_angstrom": {"C163": 1.895, "C161": 1.901, "C164": 1.902}, "bond_angles_degrees": [109.5, 110.6, 111.8], "iao_charge": 0.75, "iao_charge_in_the_clean_stack": 0.9}], "largest_move_of_a_host_atom_angstrom": {"within 5 Å": 0.02, "beyond": 0.01}, "hirshfeld_spins": {"Si177": 0.59}, "hyperfine_couplings_MHz": [{"atom": "Si177", "isotope": "Si-29", "isotropic": -592.8, "principal_values": [-737.1, -521.0, -520.4]}, {"atom": "C161", "isotope": "C-13", "isotropic": 28.4, "principal_values": [23.0, 23.3, 39.0]}, {"atom": "Si146", "isotope": "Si-29", "isotropic": -29.5, "principal_values": [-34.9, -27.2, -26.3]}, {"atom": "Si149", "isotope": "Si-29", "isotropic": -29.6, "principal_values": [-34.9, -27.3, -26.6]}], "localised_orbitals": [{"eV": 0.98, "spin": "up", "filling": 1.0, "share_on_the_near_atoms": 0.86, "largest_shares": {"Si177": 0.51, "C161": 0.08}}, {"eV": 3.31, "spin": "down", "filling": 0.0, "share_on_the_near_atoms": 0.78, "largest_shares": {"Si177": 0.43}}], "included_correction_for_periodic_images_eV": 0.0}], "passivated_in_HSE06": [{"charge": "0", "net_spin_moment_mu_B": 0, "atoms": [{"atom": "Cl284", "bonds_angstrom": {"Si177": 2.048}, "iao_charge": -0.25}, {"atom": "Si177", "bonds_angstrom": {"C161": 1.879, "C164": 1.884, "C163": 1.885, "Cl284": 2.048}, "bond_angles_degrees": [101.9, 107.4, 109.4, 111.0, 113.3, 113.7], "iao_charge": 1.07, "iao_charge_in_the_clean_stack": 0.9}], "new_bonds_angstrom": {"Si177–Cl284": 2.05}, "largest_move_of_a_host_atom_angstrom": {"within 5 Å": 0.12, "beyond": 0.05}, "included_correction_for_periodic_images_eV": 0.0, "near_atoms_angstrom": {"Cl284": [-0.09, 0.03, 1.02], "Si177": [0.09, -0.03, -1.02], "C161": [-1.62, -0.59, -1.55], "C164": [0.53, 1.7, -1.61], "C163": [1.41, -1.24, -1.62], "N186": [2.95, -0.56, 0.74], "Si174": [-2.91, 0.68, -1.02], "Si169": [-0.76, 2.95, -1.0], "O251": [1.98, 2.45, 0.63], "Si173": [-2.03, -2.35, -0.88], "O255": [-3.12, 0.65, 0.6], "Si180": [2.22, 2.25, -1.0], "Si179": [3.1, -0.73, -0.97], "Si176": [1.09, -2.98, -1.01], "O226": [1.71, -1.63, 2.86], "Si146": [-1.6, -0.56, -3.46], "O263": [-0.56, -0.68, 3.82], "Si149": [0.54, 1.69, -3.49], "Si148": [1.41, -1.26, -3.5]}}], "charges_tried_and_not_held_with_the_passivant": {"r²SCAN": {"+2": "a hole lay in the stack's own filled states, wholly or in part", "+1": "a hole lay in the stack's own filled states, wholly or in part"}}, "run_times": ["r²SCAN relaxation in our DFT code, 5 runs (282 to 283 atoms): 42 to 131 s each on 16 vCPUs (AMD EPYC).", "search of the defect's forms with the learned potential PET-MAD, 3 runs (282 to 283 atoms): 247 to 433 s each on 16 vCPUs (AMD EPYC).", "r²SCAN single point with a search for lower states in our DFT code, 4 runs (282 to 283 atoms): 96 to 151 s each on 16 vCPUs (AMD EPYC).", "r²SCAN rough single points on the proposed forms in our DFT code, 3 runs (282 to 283 atoms): 16 to 55 s each on 16 vCPUs (AMD EPYC).", "HSE06 relaxation in our DFT code (283 atoms): 272 s on 16 vCPUs (AMD EPYC).", "HSE06 single point with a search for lower states in our DFT code, 2 runs (283 atoms): 34 to 36 s each on one H100.", "HSE06 relaxation in our DFT code, 3 runs (282 atoms): 15 to 24 s each on one H200.", "HSE06 single point with a search for lower states in our DFT code, 3 runs (282 atoms): 29 to 41 s each on one H200.", "HISS single point with a search for lower states in our DFT code, 4 runs (282 to 283 atoms): 46 to 56 s each on one H200.", "TASK single point with a search for lower states in our DFT code, 4 runs (282 to 283 atoms): 86 to 167 s each on 16 vCPUs (AMD EPYC).", "r²SCAN relaxation in our DFT code, 3 runs (283 atoms): 11 to 16 s each on one H100.", "relaxations with a learned potential, and not DFT, 2 runs (283 atoms): 5 to 10 s each on one shared H100.", "r²SCAN single point with a search for lower states in our DFT code (283 atoms): 12 s on one H100.", "HSE06 relaxation in our DFT code (283 atoms): 15 s on one H100.", "HISS single point with a search for lower states in our DFT code (283 atoms): 49 s on one H100."]}